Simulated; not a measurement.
{"formula": "CaSnF6", "space_group": "R-3", "property": "large polarons", "method": {"name": "r²SCAN, by Fröhlich's model and Feynman's solution of it, from the band masses, the Born charges and the vibrations at Γ", "program": "dft", "known_error": "In our tests on six simple semiconductors and halides, the electrons' coupling lay within 20% of the value that follows from measurements in five (listed by Devreese, arXiv:cond-mat/0004497) and was half of it in CuCl (whose measured phonon we took from memory), and holes, edges of d or f bands and compounds of Pb, Bi or Po weren't tested."}, "notes": ["Spin–orbit coupling is left out. Where an edge is made of the levels of Sn, other than s levels, it can change that carrier's mass severalfold, and the other values change with the mass.", "Masses are in electron masses, at the polar phonons' energy from each band edge, and α is the Fröhlich coupling. The model leaves out short-range forces, which can trap a carrier whatever its α.", "The remaining notes are on the crystal's structure and ground state.", "The gap of a halide in r²SCAN is typically 25 to 35% too narrow, by our tests."], "caution": "Some of these results are doubtful; see the notes after them.", "values": {"electron_frohlich_coupling": 4.57, "electron_polaron_binding_meV": 234, "electron_polaron_mass_m_e": 2.4, "hole_frohlich_coupling": 18.7, "hole_polaron_binding_meV": null, "hole_polaron_mass_m_e": null, "mean_longitudinal_polar_phonon_meV": 48}, "structure": {"cell": {"a": 5.678, "c": 14.707}, "sites": [["Ca", "3a", 0, 0, 0], ["Sn", "3b", 0, 0, 0.5], ["F", "18f", 0.0237, 0.4214, 0.2442]], "relaxed_in": "r²SCAN", "starting_structure": "a calculated one from the Materials Project"}, "ground_state": {"method": "r²SCAN", "program": "dft", "energy_above_hull_meV_per_atom": 0, "magnetic_order": "none"}, "notes_on_the_results": {"notes": ["ε∞ is 1.92 and ε₀ is 4.66, and 1/ε∞ − 1/ε₀, as a mean over directions, is 0.307. The longitudinal polar modes that screen most lie between 29 and 79 meV.", "Electrons, at Γ: the conductivity mass is 0.74, and α uses ⟨√m⟩² = 0.74. Summed over the polar modes, α is 4.57, and with a mean phonon of 48 meV the length √(ħ/2mω) is 10.4 Å. The polaron is bound by 234 meV, and its mass is 2.4.", "Holes, at Γ: the conductivity mass is 12, and α uses ⟨√m⟩² = 13, over 2 bands. Summed over the polar modes, α is 18.75, and with a mean phonon of 48 meV the length √(ħ/2mω) is 2.5 Å. The polaron is bound by 1920 meV, and its mass is 34000. The bands' mixing, which is left out, would make the polaron heavier. By direction and band, the masses run from about 6.5 to 30 or more, so one mass stands for them only roughly. The polaron's binding and mass count as no value, since so strongly coupled a carrier may well trap itself and hop, which a large polaron's model doesn't describe."]}, "run_times": {"this_property": ["r²SCAN DFPT Γ-point phonons, permittivity and Born charges with their ground state (8 atoms, 4×4×4 k-mesh, further k-points of its own for the field's response): 10 s on 16 vCPUs (AMD EPYC).", "r²SCAN single point with band energies (8 atoms, 4×4×4 k-mesh, bands at 77 k-points): 11 s on 4 vCPUs (AMD EPYC).", "Together these used 3.4 vCPU-minutes."]}}